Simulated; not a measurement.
{"formula": "LiCrSi2O6", "space_group": "P2_1/c", "property": "orbital make-up of the electronic states", "method": {"name": "r²SCAN+U (U = 1 eV on Cr), with Löwdin's projections of the states", "program": "our DFT code", "known_error": "In our tests on eleven compounds of Cr to Ni, VASP's U, which acts on other orbitals than our DFT code's, gave the d states 1 to 9 points more of the valence edge, in one made the lowest empty state another band's, and moved the d states' centre up by up to 0.4 eV and the anion's p down by up to 0.6 in the five where those were compared, while another choice of orbitals often changes a share by 10 to 60% of itself."}, "notes": ["Our DFT code projects the states on free atoms' orbitals, made orthogonal by Löwdin's method, and our own script averages over energy, so counts and shares are approximate.", "A shell's centre is the mean energy of the middle 80% of its filled states, over all its element's atoms, and its marks are the means around their 10% and 90% points. Its count includes its share of the bonds, so a formally empty shell has one too.", "What a shell has below the lowest energy that is counted, as in the 2s bands of N, O and F, is left out, so its count can be short.", "Energies are from the valence-band top, and states are counted down to −12 eV. A shell may have gaps between its marks, so its centre is a mean and needn't be a level. Weight in a distant band can pull a mark far out, and the centre too.", "The U lowers the filled states of the shell that it acts on and raises the empty ones, so these figures depend on its size.", "The shares of the highest filled and the lowest empty state are means over any states that are degenerate with them. Those within 0.3 eV can differ, since a flatter band nearby can outweigh that state.", "The rest of the states lies in shells that aren't named, such as most elements' outer s, or in no orbital, as between the atoms. Most metals' empty p shells aren't projected on, so their neighbours' counts and shares take in part of that weight.", "The remaining notes are on the crystal's structure and ground state.", "In our tests on oxides, the gap in r²SCAN with a U missed measured ones by 0.5 eV on average, and was about as often too wide as too narrow.", "r²SCAN+U can choose the wrong magnetic order, or give one to a crystal that really has none."], "values": {"filled_shells": {"Cr 3d": {"electrons_per_atom": 4.0, "centre_eV": -2.03, "lower_mark_eV": -5.4, "upper_mark_eV": -0.1}, "Si 3p": {"electrons_per_atom": 0.9, "centre_eV": -5.29, "lower_mark_eV": -7.4, "upper_mark_eV": -2.5}, "O 2p": {"electrons_per_atom": 5.2, "centre_eV": -3.53, "lower_mark_eV": -6.7, "upper_mark_eV": -1.3}}, "shares_within_0.3_eV_of_the_valence_band_top_percent": {"Cr 3d": 57, "O 2p": 38, "Si 3p": 1, "the rest": 4}, "shares_within_0.3_eV_of_the_conduction_band_bottom_percent": {"Cr 3d": 70, "O 2p": 18, "Si 3p": 2, "the rest": 10}, "shares_of_the_highest_filled_state_percent": {"Cr 3d": 54, "O 2p": 42, "Si 3p": 1, "the rest": 3}, "shares_of_the_lowest_empty_state_percent": {"Cr 3d": 72, "O 2p": 14, "Si 3p": 2, "the rest": 12}}, "structure": {"cell": {"a": 9.194, "b": 8.604, "c": 5.235, "beta": 102.49}, "sites": [["Li", "4e", 0.2497, 0.008, 0.0176], ["Cr", "4e", 0.2502, 0.6574, 0.0193], ["Si", "4e", 0.05, 0.159, 0.2723], ["Si", "4e", 0.4484, 0.1598, 0.6954], ["O", "4e", 0.1099, 0.2298, 0.0246], ["O", "4e", 0.1177, 0.5119, 0.8083], ["O", "4e", 0.133, 0.6663, 0.2991], ["O", "4e", 0.368, 0.6651, 0.7376], ["O", "4e", 0.3741, 0.5039, 0.2342], ["O", "4e", 0.394, 0.217, 0.3931]], "relaxed_in": "r²SCAN+U (U = 1 eV on Cr)", "starting_structure": "a calculated one from the Materials Project"}, "ground_state": {"method": "r²SCAN+U", "program": "our DFT code", "energy_above_hull_meV_per_atom": 0, "magnetic_order": "antiferromagnetic"}, "run_times": {"this_property": ["Our DFT code, r²SCAN+U single point with density of states (40 atoms, 45 k-points, 539-point k-mesh for the density of states, spin-polarised): 7.2 min on 16 vCPUs (AMD EPYC)."]}}